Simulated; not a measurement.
{"formula": "Ba6BiAs2P", "space_group": "P2_1/c", "property": "effective masses", "method": {"name": "r²SCAN+rVV10 without spin–orbit coupling or phonons, as the bare bands' conductivity masses, averaged over each edge's carriers at 300 K", "program": "The DFT code and BoltzTraP2 26.3.1", "known_error": "Without spin–orbit coupling, masses in compounds of Tl, Pb, Bi, Po or At can be far off, and in our tests on two lead chalcogenides were about four times the measured ones or more."}, "notes": ["A carrier's mass is the harmonic mean over directions.", "The distance to the next band is the least at one k-point, among the states within 0.1 eV of the edge.", "Spin–orbit coupling on its heavy atoms can change the masses markedly.", "Coordinates of k are in the reciprocal axes of the conventional cell.", "The remaining notes are on the crystal's structure and ground state.", "Without spin–orbit coupling, the gap in r²SCAN+rVV10 of a compound of Pb, Bi or Po can be far wider than the real one, as it is in PbTe and Bi₂Te₃.", "With spin–orbit coupling a gap in r²SCAN+rVV10 is usually too narrow, so it needn't be nearer the real one than the gap without."], "caution": "Some of these results are doubtful; see the notes after them.", "values": {"electron_mass_mₑ": 0.26, "electron_masses_by_direction_mₑ": {"at 16° from the normal to the ab plane": 0.21, "along b": 0.29, "at 16° from a": 0.32}, "electron_density_of_states_mass_mₑ": 0.25, "effective_density_of_conduction_states_at_300_K_per_cm3": 3.2e+18, "conduction_bottom_at": "Γ", "distance_to_the_next_conduction_band_eV": 0.57, "hole_mass_mₑ": 2.9, "hole_masses_by_direction_mₑ": {"along b": 2.0, "along a": 2.4, "normal to the ab plane": 8.1}, "hole_density_of_states_mass_mₑ": 3.4, "effective_density_of_valence_states_at_300_K_per_cm3": 1.6e+20, "valence_top_at": "Γ", "distance_to_the_next_valence_band_eV": 0.0}, "structure": {"cell": {"a": 8.336, "b": 8.819, "c": 14.02, "beta": 123.67}, "sites": [["Ba", "4e", 0.1339, 0.16, 0.4561], ["Ba", "4e", 0.2081, 0.7064, 0.3882], ["Ba", "4e", 0.4226, 0.109, 0.2631], ["Bi", "2a", 0, 0, 0], ["As", "4e", 0.2077, 0.0631, 0.7232], ["P", "2d", 0.5, 0, 0.5]], "relaxed_in": "r²SCAN+rVV10", "starting_structure": "a calculated one from the Alexandria database"}, "ground_state": {"method": "r²SCAN+rVV10", "program": "dft", "energy_above_hull_meV_per_atom": 106, "magnetic_order": "none"}, "notes_on_the_results": {"notes": ["With spin–orbit coupling the valence top is at the zone-boundary point k = (0.5, 0.5, −0.5), so the holes' masses may differ from these."]}, "run_times": {"this_property": ["r²SCAN+rVV10 single point with band energies, 6 runs (20 atoms, 36 k-points): from 19 s (bands at 25 k-points) to 2.0 min (bands at 320 k-points) on 16 vCPUs (AMD EPYC), summing to 6.7 min.", "BoltzTraP2, band interpolation and Boltzmann transport (20 atoms, 10 bands, 596 irreducible k-points): 14 s on 4 vCPUs (AMD EPYC).", "Together these used 1.8 vCPU-hours."]}}